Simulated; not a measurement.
{"formula": "LaRhZn", "space_group": "P-62m", "property": "Bader charges", "method": {"name": "r²SCAN, with Bader's analysis of the density", "program": "our DFT code", "known_error": "In our tests on over 100 crystals, our DFT code's and VASP's mean charges of an element differed by 0.01 e in the median, and by about 0.3 e at most, in perchlorates, where our DFT code's match a calculation with all the electrons."}, "notes": ["Sites are numbered by element in the order of the structure's list, and are given only where an element's atoms differ by 0.05 e or more.", "A Bader charge is not an oxidation state: in a salt it's usually smaller, and in an alloy it also counts how the atoms share the space.", "Our own script averages the atoms' charges, and gives any maximum of the density on a bond between two like atoms of a non-metal or metalloid to those atoms.", "Electrons between the atoms, as in an electride, count as an atom's unless the density has a maximum there."], "caution": "The crystal's structure or ground state is in some doubt; see the notes after the results.", "values": {"mean_charges_e": {"La": 1.36, "Rh": -1.27, "Zn": -0.09}, "charges_of_unlike_sites_e": {"Rh1": -1.15, "Rh2": -1.33}, "mean_basin_volumes_Å3": {"La": 21.4, "Rh": 23.6, "Zn": 17.0}}, "structure": {"cell": {"a": 7.274, "c": 4.06}, "sites": [["La", "3f", 0.4169, 0, 0], ["Rh", "1a", 0, 0, 0], ["Rh", "2d", "1/3", "2/3", 0.5], ["Zn", "3g", 0.7712, 0, 0.5]], "relaxed_in": "r²SCAN", "starting_structure": "a calculated one from the Alexandria database"}, "ground_state": {"method": "r²SCAN", "program": "our DFT code", "energy_above_hull_meV_per_atom": 22, "magnetic_order": "none"}, "notes_on_the_results": {"notes": ["The remaining notes are on the crystal's structure and ground state.", "The crystal lies 22 meV per atom above another structure of this formula, one from the Materials Project in space group Pnma."]}, "run_times": {"this_property": ["Our DFT code, r²SCAN single point with Bader charges (9 atoms, 588 k-points): 43 s on 4 vCPUs (AMD EPYC)."]}}